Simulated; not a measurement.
{"formula": "AlGeF5", "space_group": "Immm", "property": "electric field gradients and quadrupole couplings", "method": {"name": "r²SCAN", "program": "dft", "known_error": "In our tests on 74 crystals, 83 quadrupole couplings of various elements lay typically 10% from the measured ones, and within 25% four times in five, though small ones can be far off."}, "notes": ["The gradients are for atoms at rest. Vzz is the tensor's principal value of largest size. A coupling is the size of eQVzz/h, for the isotope's tabulated quadrupole moment Q (Stone, IAEA, INDC(NDS)-0833, 2021). A site's number counts its element's sites in the structure's order.", "The remaining notes are on the crystal's structure and ground state.", "The gap of a halide in r²SCAN is typically 25 to 35% too narrow, by our tests."], "structure": {"cell": {"a": 3.664, "b": 6.493, "c": 7.826}, "sites": [["Al", "2a", 0, 0, 0], ["Ge", "2c", 0.5, 0.5, 0], ["F", "2b", 0, 0.5, 0.5], ["F", "4g", 0, 0.2807, 0], ["F", "4i", 0, 0, 0.2274]], "relaxed_in": "r²SCAN", "starting_structure": "a calculated one from the Alexandria database"}, "values": {"sites": {"Al": {"Vzz_1e21_V_per_m2": -1.36, "asymmetry": 0.77, "Vzz_axis": "along c (towards a neighbouring F)", "isotope": "27Al", "quadrupole_coupling_size_MHz": 4.83, "highest_NQR_line_MHz": 1.33}, "Ge": {"Vzz_1e21_V_per_m2": -4.65, "asymmetry": 0.66, "isotope": "73Ge", "quadrupole_coupling_size_MHz": 22.1, "highest_NQR_line_MHz": 3.54}, "F1": {"Vzz_1e21_V_per_m2": 11.9, "asymmetry": 0.24}, "F2": {"Vzz_1e21_V_per_m2": -7.54, "asymmetry": 0.75}, "F3": {"Vzz_1e21_V_per_m2": 10.4, "asymmetry": 0.04}}}, "ground_state": {"method": "r²SCAN", "program": "dft", "energy_above_hull_meV_per_atom": 133, "magnetic_order": "none"}, "notes_on_the_results": {"notes": ["By Löwdin's projections, Al's p orbital along the axis of Vzz holds 0.37 electrons, and the two across it 0.36 each on average. These counts move charge from anions to cations, so they compare only between sites with like neighbours, and to about 0.03 electron. In our tests an imbalance of under 0.2 electron followed the gradient poorly."]}, "run_times": {"this_property": ["r²SCAN single point with electric field gradients (7 atoms, 432 k-points): 7 s on 4 vCPUs (AMD EPYC).", "r²SCAN single point (7 atoms, 432 k-points): 8 s on 4 vCPUs (AMD EPYC).", "Together these used 60 vCPU-seconds."]}}